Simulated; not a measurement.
{"material": "amorphous SiO₂/largely crystalline HfO₂ with an oxide layer of 75% Dy and 25% Na", "family": "dipole layers between amorphous silica and largely crystalline hafnia", "design": {"dopant": "Na", "codopant": "Dy", "share": 75}, "added_cations_1e14_per_cm2": {"Dy": 5.44, "Na": 1.81}, "method": "Learned potentials made this structure. NEP89 quenched the two films, and PET-MAD relaxed them, and then, with every mass set to 25 u, melted the middle of the stack at 5000 K, held it at 3200 K for 4.5 ps, cooled it to 1400 K in 9 ps and then to 100 K, and relaxed it. r²SCAN in our DFT code at 500 eV (PAW, Γ point, dipole correction) then relaxed it for up to 12 steps, towards 0.12 eV/Å. Atoms tagged 0 stayed where the potentials put them, and those tagged 2 moved as one body. The undoped stacks' and crystalline oxides' values were calculated beforehand in our DFT code, with the same PAW files. A threshold shift is the vacuum step of a blank, which is the same stack with a layer of HfO₂, less this stack's. The learned potential is poor for open 4f shells, so it melted Y in place of Dy, and only the DFT relaxation tells the two apart. There Dy is trivalent, with its 4f electrons held in the core, so their levels are left out of the gap.", "check_against_measurements": "This method missed its check: for six elements, differences between mean shifts were 0.32 V off, where 0.25 was allowed and predicting no change gives 0.44. That supports a large change's direction, and not its size. The other quantities are unchecked. Measured with Dy alone, in other stacks: about −0.25 V from a 1 nm cap, of which an unknown share reached the interface (Van Elshocht et al., Journal of Vacuum Science and Technology B 27, 209, 2009). No measured shift was compared for Na.", "limits": "There is no silicon channel, gate metal or fixed charge, and the layer was put at the interface by hand. The potentials have no explicit long-range electrostatics. PET-MAD's energies favour large dipoles more than r²SCAN's do, so it probably exaggerates differences between layers. The slab's free faces can set its gap. The melt's height is fixed by an assumed volume for each oxide, which the added thickness mostly repeats.", "note": "This is one small glass. Its step scatters from glass to glass by 0.6 to 1.2 V, depending on the layer, so only the mean of many is a prediction. A state's shares are as our DFT code divides it among the atoms, and another division would give other shares.", "caution": "Some of these results are doubtful; see the notes after them.", "zero_of_the_shifts": "The blank only adds HfO₂ to HfO₂, which should shift nothing, yet its vacuum step lies 0.26 ± 0.05 V from that of the stack with no layer, for an unknown cause. So the zero of these shifts is unsure by about that much, and those from the blank were mostly more negative than the measured ones.", "threshold_shift_of_all_cells_V": {"mean": -0.84, "standard_error": 0.089, "cells": 127, "mean_from_the_stack_with_no_layer": -0.579}, "r2SCAN": {"vacuum_step_hafnia_less_silica_eV": -1.714, "slab_gap_eV": 4.172, "highest_filled_state_shares": {"O": 0.96, "Si": 0.02, "Hf": 0.0, "Dy": 0.01, "Na": 0.0}, "lowest_empty_state_shares": {"O": 0.42, "Si": 0.0, "Hf": 0.56, "Dy": 0.02, "Na": 0.0}, "threshold_shift_V": 0.286, "largest_force_left_eV_per_angstrom": 0.1, "dopants": {"Dy": {"effective_coordination_number": 5.3, "oxygen_bond_angstrom": 2.266, "share_of_its_oxygens_on_Si": 0.68, "share_of_its_oxygens_on_Hf": 0.61}, "Na": {"effective_coordination_number": 5.16, "oxygen_bond_angstrom": 2.466, "share_of_its_oxygens_on_Si": 0.92, "share_of_its_oxygens_on_Hf": 0.15}}, "Si_O_Si_bridges": 37, "oxygens_on_one_Si": 22, "O_O_bonds": 0}, "structure_from_the_learned_potentials": {"cell_angstrom": [10.5, 10.5, 29.0], "elements": "O Si Si Si O O O Si O O O Si Si O Si O Si Si Si O Si O O Si O O O Si Si O O O O O Si O O Si O O Si O O O O Si O O Si O O O O Si O Si O O O Si Si O O Si O O O O O O O O O O O O O O O Hf O O O Hf O O O Hf O O Hf O Hf O O O O Hf O O O Hf O O Hf O O Hf Hf Hf O O O Hf O Hf O O O O O Hf Hf Hf Hf O O O Hf Hf O O Hf O O O Hf Hf Hf O Hf O O O O O O O Dy O Na O Na Dy Dy O O Dy Dy O Dy O", "tags": "001111000001101110010001101001100011101001111100110101001111100011011110122121111112121212212111211222211221211221212212121221111222122211212221111111111111111111", "positions_angstrom": [[3.377, 3.662, 5.895], [4.443, 4.417, 6.879], [6.997, 6.318, 9.114], [4.306, 1.82, 11.849], [10.345, 6.571, 17.907], [8.369, 3.008, 13.117], [4.053, 10.207, 8.344], [3.452, 9.07, 7.341], [10.32, 10.194, 5.709], [0.429, 7.787, 6.992], [9.6, 4.135, 7.206], [4.341, 7.272, 11.056], [4.946, 10.034, 9.655], [0.727, 4.237, 5.251], [3.991, 9.604, 15.407], [4.533, 0.514, 10.885], [1.373, 7.79, 11.474], [1.226, 7.245, 8.34], [0.24, 4.218, 8.325], [6.291, 9.275, 18.858], [5.361, 7.169, 6.823], [0.87, 9.965, 8.164], [9.397, 2.346, 5.218], [7.738, 9.982, 18.4], [0.833, 1.375, 9.951], [4.699, 8.564, 6.437], [10.382, 1.767, 14.42], [9.644, 3.925, 5.62], [10.428, 0.563, 8.839], [0.949, 7.783, 9.876], [9.139, 10.405, 9.559], [4.219, 6.012, 6.756], [7.773, 5.666, 7.851], [6.551, 6.678, 5.831], [0.862, 2.858, 10.606], [4.637, 3.205, 10.918], [10.241, 3.71, 9.763], [0.819, 9.331, 6.663], [4.542, 8.166, 14.804], [2.749, 7.837, 8.178], [1.814, 3.294, 6.098], [7.824, 7.32, 10.101], [5.595, 1.856, 12.857], [4.587, 8.546, 10.117], [7.631, 0.628, 14.833], [5.126, 4.564, 14.843], [6.019, 4.172, 6.486], [0.948, 5.666, 8.436], [7.685, 0.154, 10.27], [7.561, 1.668, 10.728], [9.992, 1.498, 7.585], [0.912, 9.142, 12.25], [1.41, 1.772, 5.688], [3.751, 4.235, 9.964], [2.364, 9.515, 6.213], [7.235, 5.285, 6.341], [5.638, 5.649, 16.019], [2.234, 3.748, 10.412], [0.788, 6.431, 12.116], [9.937, 3.06, 13.511], [7.326, 7.85, 11.562], [4.112, 3.984, 8.404], [5.928, 7.349, 8.351], [10.37, 1.303, 6.004], [6.554, 5.076, 10.024], [0.363, 2.814, 12.144], [1.483, 3.366, 7.696], [7.39, 9.514, 11.48], [6.479, 10.29, 9.225], [8.173, 7.342, 12.797], [3.971, 5.785, 10.421], [8.346, 4.826, 5.225], [2.818, 1.835, 12.394], [3.425, 5.237, 21.965], [10.424, 10.486, 21.962], [8.665, 1.844, 20.152], [6.924, 7.765, 21.774], [5.211, 1.279, 20.114], [6.221, 4.408, 13.641], [1.626, 0.016, 18.108], [5.394, 6.388, 19.995], [2.821, 9.326, 16.572], [1.825, 3.598, 19.608], [10.425, 3.763, 23.35], [4.646, 7.528, 17.542], [8.673, 2.47, 23.722], [7.053, 4.126, 18.45], [1.674, 1.1, 22.244], [3.398, 1.04, 18.017], [5.174, 7.722, 23.73], [3.425, 3.762, 23.347], [8.583, 9.16, 19.562], [5.176, 1.099, 22.244], [3.432, 0.004, 14.246], [1.406, 6.527, 20.067], [7.413, 1.038, 18.155], [3.423, 2.511, 21.761], [4.338, 9.412, 18.18], [0.062, 9.977, 15.548], [1.678, 4.91, 23.781], [3.424, 10.484, 21.958], [8.674, 6.355, 22.262], [1.674, 2.469, 23.715], [4.735, 3.678, 19.106], [1.37, 5.236, 18.585], [8.675, 10.166, 23.778], [10.425, 5.239, 21.969], [7.025, 7.521, 19.711], [10.424, 9.019, 23.357], [10.148, 8.183, 16.41], [10.159, 4.038, 18.339], [5.174, 2.468, 23.716], [10.417, 2.515, 21.763], [9.195, 0.983, 15.978], [5.175, 4.909, 23.78], [10.315, 7.765, 19.673], [10.416, 7.766, 21.775], [8.672, 7.723, 23.736], [10.463, 1.289, 17.815], [6.923, 2.513, 21.762], [8.666, 6.975, 15.681], [8.674, 1.102, 22.247], [6.804, 2.458, 19.524], [5.177, 6.351, 22.258], [6.926, 3.762, 23.35], [8.284, 9.433, 16.955], [2.721, 9.272, 19.23], [10.363, 4.458, 14.155], [6.854, 2.438, 14.527], [3.425, 9.018, 23.353], [6.926, 5.238, 21.966], [1.676, 10.165, 23.775], [10.477, 2.437, 19.521], [5.173, 10.164, 23.776], [1.672, 7.723, 23.728], [8.676, 4.911, 23.782], [5.235, 5.433, 18.175], [3.458, 2.284, 19.607], [6.925, 9.017, 23.356], [1.543, 1.112, 19.976], [1.675, 6.352, 22.258], [6.925, 10.484, 21.962], [3.422, 7.762, 21.773], [8.741, 6.564, 20.147], [3.0, 7.663, 11.852], [5.277, 9.974, 16.353], [0.974, 7.205, 15.297], [5.296, 3.116, 15.592], [3.115, 6.744, 15.76], [3.068, 5.409, 17.581], [2.118, 4.607, 12.841], [5.757, 7.322, 11.891], [5.616, 9.97, 12.959], [8.569, 4.932, 17.088], [1.466, 0.356, 13.409], [8.338, 2.947, 15.937], [3.649, 5.082, 14.447], [6.878, 3.547, 11.486], [6.509, 7.843, 16.06], [7.109, 6.647, 17.903], [9.914, 6.51, 13.699], [0.293, 9.01, 18.18]]}, "structure_after_r2SCAN": {"cell_angstrom": [10.5, 10.5, 29.0], "elements": "O Si Si Si O O O Si O O O Si Si O Si O Si Si Si O Si O O Si O O O Si Si O O O O O Si O O Si O O Si O O O O Si O O Si O O O O Si O Si O O O Si Si O O Si O O O O O O O O O O O O O O O Hf O O O Hf O O O Hf O O Hf O Hf O O O O Hf O O O Hf O O Hf O O Hf Hf Hf O O O Hf O Hf O O O O O Hf Hf Hf Hf O O O Hf Hf O O Hf O O O Hf Hf Hf O Hf O O O O O O O Dy O Na O Na Dy Dy O O Dy Dy O Dy O", "tags": "001111000001101110010001101001100011101001111100110101001111100011011110122121111112121212212111211222211221211221212212121221111222122211212221111111111111111111", "positions_angstrom": [[3.377, 3.662, 5.895], [4.443, 4.417, 6.879], [6.992, 6.313, 9.105], [4.31, 1.773, 11.815], [10.366, 6.4, 17.785], [8.376, 2.939, 13.064], [4.053, 10.207, 8.344], [3.452, 9.07, 7.341], [10.32, 10.194, 5.709], [0.429, 7.787, 6.992], [9.6, 4.135, 7.206], [4.342, 7.246, 11.06], [4.95, 9.986, 9.642], [0.727, 4.237, 5.251], [4.034, 9.479, 15.299], [4.54, 0.469, 10.867], [1.379, 7.724, 11.46], [1.226, 7.245, 8.34], [0.24, 4.218, 8.325], [6.332, 9.099, 18.748], [5.361, 7.169, 6.823], [0.87, 9.965, 8.164], [9.397, 2.346, 5.218], [7.773, 9.8, 18.291], [0.832, 1.36, 9.956], [4.699, 8.564, 6.437], [10.368, 1.647, 14.338], [9.644, 3.925, 5.62], [10.428, 0.563, 8.839], [0.952, 7.779, 9.874], [9.15, 10.381, 9.552], [4.219, 6.012, 6.756], [7.773, 5.666, 7.851], [6.551, 6.678, 5.831], [0.869, 2.847, 10.592], [4.64, 3.164, 10.895], [10.242, 3.697, 9.76], [0.819, 9.331, 6.663], [4.588, 8.053, 14.694], [2.749, 7.837, 8.178], [1.814, 3.294, 6.098], [7.835, 7.304, 10.083], [5.595, 1.792, 12.814], [4.564, 8.511, 10.105], [7.618, 0.519, 14.75], [5.123, 4.471, 14.742], [6.019, 4.172, 6.486], [0.948, 5.666, 8.436], [7.693, 0.109, 10.253], [7.552, 1.625, 10.691], [9.992, 1.498, 7.585], [0.896, 9.053, 12.256], [1.41, 1.772, 5.688], [3.755, 4.216, 9.961], [2.364, 9.515, 6.213], [7.235, 5.285, 6.341], [5.626, 5.558, 15.903], [2.24, 3.728, 10.394], [0.809, 6.335, 12.055], [9.935, 2.978, 13.482], [7.346, 7.819, 11.545], [4.112, 3.984, 8.404], [5.928, 7.349, 8.351], [10.37, 1.303, 6.004], [6.54, 5.077, 10.016], [0.383, 2.821, 12.131], [1.483, 3.366, 7.696], [7.431, 9.482, 11.474], [6.489, 10.214, 9.222], [8.192, 7.28, 12.766], [3.968, 5.753, 10.442], [8.346, 4.826, 5.225], [2.818, 1.792, 12.357], [3.462, 5.025, 21.826], [10.461, 10.274, 21.823], [8.697, 1.658, 20.017], [6.96, 7.552, 21.636], [5.247, 1.074, 19.965], [6.225, 4.321, 13.554], [1.651, -0.148, 17.956], [5.441, 6.182, 19.869], [2.863, 9.166, 16.451], [1.867, 3.418, 19.457], [10.462, 3.551, 23.211], [4.69, 7.392, 17.437], [8.71, 2.258, 23.583], [7.091, 3.956, 18.323], [1.711, 0.888, 22.105], [3.407, 0.895, 17.864], [5.21, 7.51, 23.591], [3.462, 3.55, 23.208], [8.627, 8.971, 19.44], [5.213, 0.887, 22.105], [3.459, -0.105, 14.156], [1.432, 6.306, 19.936], [7.458, 0.858, 18.024], [3.46, 2.299, 21.622], [4.379, 9.275, 18.073], [0.093, 9.854, 15.489], [1.715, 4.698, 23.642], [3.461, 10.272, 21.82], [8.711, 6.143, 22.123], [1.71, 2.257, 23.576], [4.772, 3.49, 18.977], [1.405, 5.046, 18.434], [8.712, 9.954, 23.639], [10.462, 5.027, 21.83], [7.058, 7.334, 19.577], [10.46, 8.807, 23.218], [10.171, 8.039, 16.319], [10.189, 3.866, 18.222], [5.211, 2.256, 23.577], [10.454, 2.303, 21.624], [9.188, 0.838, 15.893], [5.212, 4.696, 23.641], [10.356, 7.561, 19.55], [10.452, 7.554, 21.636], [8.708, 7.511, 23.598], [10.479, 1.124, 17.698], [6.96, 2.3, 21.623], [8.69, 6.834, 15.596], [8.711, 0.89, 22.108], [6.835, 2.278, 19.384], [5.213, 6.139, 22.119], [6.963, 3.55, 23.211], [8.303, 9.258, 16.845], [2.755, 9.128, 19.106], [10.336, 4.353, 14.193], [6.874, 2.345, 14.468], [3.461, 8.806, 23.214], [6.963, 5.026, 21.828], [1.712, 9.953, 23.636], [10.508, 2.26, 19.39], [5.21, 9.952, 23.637], [1.708, 7.511, 23.59], [8.713, 4.698, 23.643], [5.263, 5.252, 18.046], [3.491, 2.106, 19.471], [6.961, 8.805, 23.217], [1.57, 0.934, 19.843], [1.711, 6.14, 22.119], [6.962, 10.272, 21.823], [3.459, 7.55, 21.634], [8.771, 6.372, 20.015], [3.0, 7.626, 11.858], [5.31, 9.852, 16.256], [1.002, 7.079, 15.21], [5.298, 3.037, 15.511], [3.154, 6.644, 15.666], [3.112, 5.259, 17.459], [2.123, 4.526, 12.785], [5.77, 7.319, 11.873], [5.684, 9.932, 12.942], [8.617, 4.803, 16.99], [1.491, 0.277, 13.347], [8.348, 2.812, 15.87], [3.648, 4.982, 14.347], [6.874, 3.502, 11.434], [6.537, 7.702, 15.955], [7.133, 6.47, 17.777], [9.929, 6.394, 13.643], [0.348, 8.83, 18.088]]}, "notes_on_the_results": {"known_limit": "Where our DFT code holds a lanthanide's 4f shell in the core, it uses pslibrary's PAW files with an added f projector. That projector was set by agreement with VASP, so a repeat in VASP isn't wholly independent. "}, "run_times": ["melt and quench of 2 cells with the learned potential PET-MAD, 64 runs (162 atoms): 2,286 to 7,151 s each on 4 vCPUs (AMD EPYC, Intel Xeon).", "r²SCAN relaxation in our DFT code, 127 runs (162 atoms): 120 to 1,140 s each on 16 vCPUs (AMD EPYC, Intel Xeon).", "HSE06 single point in our DFT code, 4 runs (162 atoms): 818 to 1,476 s each on 16 vCPUs (Intel Xeon)."]}